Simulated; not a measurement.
{"formula": "Ba3AlS5", "space_group": "I4/mcm", "property": "plasma frequency and Fermi velocity", "method": {"name": "r²SCAN+rVV10", "program": "The DFT code and BoltzTraP2 26.3.1", "known_error": "In our tests on 28 metals, its plasma frequencies missed the measured ones by 13% in the median and were mostly too high, most of all in the magnets Fe and FeSn, at 1.7 and 2.6 times the measured."}, "notes": ["BoltzTraP2 interpolated the bands from 126 irreducible k-points. The sums over the Fermi surface are at 300 K, without spin–orbit coupling. The plasma frequency is Drude's, unscreened. All electrons are taken to have one mean free path λ, which isn't calculated. Correlations that make electrons heavier are left out.", "These are the figures of the magnetic order that is given, and can change much with that order.", "The remaining notes are on the crystal's structure and ground state.", "r²SCAN+rVV10 can give a metal moments that are too large, or that the real one lacks, and can choose the wrong order."], "structure": {"cell": {"a": 8.384, "c": 13.736}, "sites": [["Ba", "4a", 0, 0, 0.25], ["Ba", "8h", 0.1606, 0.6606, 0], ["Al", "4b", 0, 0.5, 0.25], ["S", "4c", 0, 0, 0], ["S", "16l", 0.1481, 0.6481, 0.35]], "relaxed_in": "r²SCAN+rVV10", "starting_structure": "a calculated one from the Alexandria database"}, "values": {"plasma_frequency_eV": 1.12, "rms_fermi_velocity_1e5_m_per_s": 1.3, "resistivity_times_mean_free_path_1e-16_ohm_m2": 54.7, "lowest_plasma_frequency_eV": 1.11, "highest_plasma_frequency_eV": 1.13, "resistivity_times_mean_free_path_along_best_axis_1e-16_ohm_m2": 53.5, "resistivity_times_mean_free_path_along_worst_axis_1e-16_ohm_m2": 57.3, "spin_polarisation_of_current_percent": -88}, "ground_state": {"method": "r²SCAN+rVV10", "program": "dft", "energy_above_hull_meV_per_atom": 88, "magnetic_order": "ferromagnetic"}, "notes_on_the_results": {"notes": ["The plasma frequency is 1.13 eV in the ab plane and 1.11 along c, with a root mean square of 1.12.", "The resistivity times λ is 53.5 × 10⁻¹⁶ Ω m² in the ab plane and 57.3 along c, with a harmonic mean of 54.7.", "The mean plasma frequency is 0.28 eV for the majority spin and 1.09 eV for the minority spin, which add in squares. In these sums the two spins have 0.04 and 0.73 states per eV and atom, with root-mean-square velocities of 1.39 and 1.29 × 10⁵ m/s. With one relaxation time, the current's spin polarisation is 88%, in favour of the minority spin."]}, "run_times": {"this_property": ["r²SCAN+rVV10 single point with band energies, 5 runs (18 atoms, 200 k-points, spin-polarised): from 19 s (bands at 27 k-points) to 86 s (bands at 320 k-points) on 16 vCPUs, summing to 3.6 min.", "BoltzTraP2, band interpolation and Boltzmann transport, 3 runs (18 atoms, 15 bands): from 3 s (27 irreducible k-points) to 4 s (126 irreducible k-points) on 4 vCPUs (Intel Xeon), summing to 10 s.", "Together these used 59 vCPU-minutes."]}}